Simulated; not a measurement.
{"formula": "La3B2N3", "space_group": "P2/m", "property": "plasma frequency and Fermi velocity", "method": {"name": "r²SCAN", "program": "The DFT code and BoltzTraP2 26.3.1", "known_error": "In our tests on 28 metals, its plasma frequencies missed the measured ones by 13% in the median and were mostly too high, most of all in the magnets Fe and FeSn, at 1.7 and 2.6 times the measured."}, "notes": ["BoltzTraP2 interpolated the bands from 455 irreducible k-points. The sums over the Fermi surface are at 300 K, without spin–orbit coupling. The plasma frequency is Drude's, unscreened. All electrons are taken to have one mean free path λ, which isn't calculated. Correlations that make electrons heavier are left out."], "structure": {"cell": {"a": 3.714, "b": 3.816, "c": 9.043, "beta": 99.44}, "sites": [["La", "1a", 0, 0, 0], ["La", "2n", 0.3864, 0.5, 0.7013], ["B", "2m", 0.1414, 0, 0.4386], ["N", "1e", 0.5, 0.5, 0], ["N", "2m", 0.1081, 0, 0.2802]], "relaxed_in": "r²SCAN", "starting_structure": "a calculated one, made by putting other elements into a structure from the Materials Project or the Crystallography Open Database and relaxing it with the learned potential PET-OMat"}, "values": {"plasma_frequency_eV": 3.47, "rms_fermi_velocity_1e5_m_per_s": 5.95, "resistivity_times_mean_free_path_1e-16_ohm_m2": 26.1, "lowest_plasma_frequency_eV": 2.53, "highest_plasma_frequency_eV": 4.24, "resistivity_times_mean_free_path_along_best_axis_1e-16_ohm_m2": 19.1, "resistivity_times_mean_free_path_along_worst_axis_1e-16_ohm_m2": 46.0}, "ground_state": {"method": "r²SCAN", "program": "dft", "energy_above_hull_meV_per_atom": 30, "magnetic_order": "none"}, "notes_on_the_results": {"notes": ["The plasma frequency is 4.24 eV at 4° from a, 3.43 along b and 2.53 at 4° from the normal to the ab plane, with a root mean square of 3.47. On their own k-mesh, these sums have 0.21 states per eV and atom at the Fermi level.", "The resistivity times λ is 19.1 × 10⁻¹⁶ Ω m² at 5° from a, 24.5 along b and 46.0 at 5° from the normal to the ab plane, with a harmonic mean of 26.1."]}, "run_times": {"this_property": ["r²SCAN single point with band energies, 3 runs (8 atoms, 336 k-points): from 11 s (bands at 167 k-points) to 13 s (bands at 320 k-points) on 16 vCPUs (AMD EPYC), summing to 35 s.", "BoltzTraP2, band interpolation and Boltzmann transport, 2 runs (8 atoms, 4 bands): 6 s (167 irreducible k-points) and 6 s (455 irreducible k-points) on 4 vCPUs (AMD EPYC).", "Together these used 10 vCPU-minutes."]}}